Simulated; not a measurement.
{"property": "binding energies and charge levels of a defect pair", "host": "α-quartz SiO₂", "formula": "SiO2", "space_group": "P3_221", "defect": "Al on a site of Si next to an interstitial Li", "symbol": "Al_Si–Li_i", "method": "The defects' values and the gaps are calculated by DFT, and not measured. The main ones are the hybrid HSE06's, with PBE0's and r²SCAN's beside them where those were obtained. The program is the DFT code, a plane-wave PAW code, at 420 eV, with one mean-value k-point in each supercell. In every functional the cell is held at r²SCAN's lattice, and the host's sites and the distances between them are r²SCAN's. At each charge r²SCAN relaxed many starts in the small cell (sites, bonds made or broken, spins and random moves), and the best of those in the main cell. HSE06 then relaxed the best few at the charges that might be stable, with further starts where a carrier might settle on one atom. PBE0, whose gap is wider, relaxed HSE06's lowest states again. Charged cells have Kumagai and Oba's correction (Phys. Rev. B 89, 195205), by our own code, with the static permittivity. Band edges are the perfect crystal's in the same functional, a hybrid's from a coarse mesh plus r²SCAN's change to a fine one, and they aren't shifted to the measured gap. As a check of the size, r²SCAN's lowest structures were relaxed again in the large cell. There is no spin–orbit coupling, dispersion term or vibrational energy. Each run's spin is collinear and fixed. Open shells with no net spin were tried only on dangling bonds in a covalent crystal, or where some moments had turned over by themselves. Holes on separate anions were mostly tried only with parallel spins, so their net spin is undecided.", "known_error": "Against 60 measured levels of pairs, most of them in Si and none a deep one in an oxide, this method's HSE06 missed by 0.09 eV on average and by at most 0.42, so close levels or spins may be in the wrong order, and 14 of the 60 came out metastable or at or beyond a band's edge. Against 18 measured binding energies HSE06 missed by 0.21 eV on average and by at most 0.74, nearly always binding too strongly. Other functionals' values weren't checked against measurements. Levels in wide-gap oxides and nitrides are probably less sure, since they move with the share of exact exchange. The large cell moved about 95% of r²SCAN's levels and bindings by 0.09 eV or less, though it tends to move a layered host's further. Searching 61 defects again, with three times the random moves, found a lower state in HSE06 for 5 of them, by 0.2 to 0.5 eV, and at 7 of 183 stable charges.", "definitions": "The two parts are nearest neighbours of their kinds of site, and an interstitial lies beside its partner or on an atom beside it. A binding energy is the separate parts' energy less the pair's, so it's positive where they attract. At a fixed charge the parts share it in the cheapest way that their counted states allow, which may leave a hole (h⁺) or an electron (e⁻) to the crystal. At a given Fermi level each has its own stable charge, and electrons come and go at that level. A neutral defect is the lowest of its neutral state and its charged ones with their carriers given to the crystal, at the band's edge or self-trapped. Each charge has the lowest sites, shape and spin that were found for it, so a level may join states on unlike sites. Levels are thermodynamic. Stable charges, structures and unlabelled values are HSE06's. A level at or just beyond an edge is of a localised state, and may lie inside the real gap, above all where HSE06's is too narrow. Another functional's values are for the same charges, from its own valence band, and may lie outside its own gap. They're left out where no such state was obtained in it, or its lowest isn't counted. A state isn't counted if a carrier has over 30% of its weight spread on the far half of the atoms, so shallow, hydrogen-like levels are missing, and such a donor or acceptor shows as charged across the gap. Nor is one in which the host breaks down at an extreme charge, by joining its anions with more holes than the parts bring or by further atoms leaving their sites, though most that have a milder charge's shape do count, as do most pairs with v_O at +2. Such states weren't searched in full. A state's energy is its cell's less the perfect cell's, with its electrons exchanged at the valence band's top and no reservoir for its atoms. Its nearest atoms are in Å from its middle. An atom's moment is the spin in its share of the cell, which can be a neighbour's dangling bond's. A small v is a vacancy.", "notes_with_values_in_HSE06_unless_they_name_another_method": ["Some of these results are doubtful; see the notes after them."], "band_gap_eV": {"HSE06": 7.78, "PBE0": 8.55, "r2SCAN": 6.6}, "binding_energies": {"at_fixed_charge": [{"reaction": "Al_Si(0) + Li_i(+1) → Al_Si–Li_i(+1)", "binding_eV": {"HSE06": 0.31, "PBE0": 0.32, "r2SCAN": 0.37, "r2SCAN_in_the_large_cell": 0.39}}, {"reaction": "Al_Si(-1) + Li_i(+1) → Al_Si–Li_i(0)", "binding_eV": {"HSE06": 1.36, "PBE0": 1.36, "r2SCAN": 1.34, "r2SCAN_in_the_large_cell": 1.32}}, {"reaction": "Al_Si(-1) + Li_i(-1) → Al_Si–Li_i(-2)", "binding_eV": {"HSE06": -0.47, "PBE0": -0.48, "r2SCAN": -0.47, "r2SCAN_in_the_large_cell": -0.52}}], "by_fermi_level_in_HSE06": [{"fermi_level": "the valence band's top", "reaction": "Al_Si(+1) + Li_i(+1) + e⁻ → Al_Si–Li_i(+1)", "binding_eV": {"HSE06": 0.14}}, {"fermi_level": "mid-gap", "reaction": "Al_Si(-1) + Li_i(+1) → Al_Si–Li_i(0)", "binding_eV": {"HSE06": 1.36}}, {"fermi_level": "the conduction band's bottom", "reaction": "Al_Si(-1) + Li_i(-1) → Al_Si–Li_i(-2)", "binding_eV": {"HSE06": -0.47}}], "between_neutral_defects_in_HSE06": {"binding_eV": {"HSE06": 7.47}, "with_their_carriers_in_the_crystal": []}}, "stable_charges_in_HSE06": [1, 0, -2], "charge_transition_levels": [{"transition": "(+1/0)", "above_valence_band_eV": {"HSE06": 0.28, "PBE0": 0.66, "r2SCAN": -0.12, "r2SCAN_in_the_large_cell": -0.08}, "below_conduction_band_in_HSE06_eV": 7.51}, {"transition": "(0/-2)", "above_valence_band_eV": {"HSE06": 7.68, "PBE0": 8.08, "r2SCAN": 6.79, "r2SCAN_in_the_large_cell": 6.81}, "below_conduction_band_in_HSE06_eV": 0.1}], "levels_of_metastable_charges_between": [{"transition": "(-1/-2)", "above_valence_band_eV": {"HSE06": 7.07, "r2SCAN": 6.25}, "below_conduction_band_in_HSE06_eV": 0.71}], "parts_alone": {"Al_Si": {"stable_charges_in_HSE06": [1, 0, -1], "charge_transition_levels": [{"transition": "(+1/0)", "above_valence_band_eV": {"HSE06": 0.18, "PBE0": 0.56, "r2SCAN": -0.19, "r2SCAN_in_the_large_cell": -0.17}, "below_conduction_band_in_HSE06_eV": 7.6}, {"transition": "(0/-1)", "above_valence_band_eV": {"HSE06": 1.32, "PBE0": 1.71, "r2SCAN": 0.85, "r2SCAN_in_the_large_cell": 0.85}, "below_conduction_band_in_HSE06_eV": 6.46}]}, "Li_i": {"stable_charges_in_HSE06": [1, -1], "charge_transition_levels": [{"transition": "(+1/-1)", "above_valence_band_eV": {"HSE06": 6.76, "PBE0": 7.16, "r2SCAN": 5.89, "r2SCAN_in_the_large_cell": 5.89}, "below_conduction_band_in_HSE06_eV": 1.02}], "levels_of_metastable_charges_between": [{"transition": "(+1/0)", "above_valence_band_eV": {"HSE06": 7.43, "r2SCAN": 6.48}, "below_conduction_band_in_HSE06_eV": 0.35}, {"transition": "(0/-1)", "above_valence_band_eV": {"HSE06": 6.1, "r2SCAN": 5.29}, "below_conduction_band_in_HSE06_eV": 1.69}]}}, "states": [{"method": "HSE06", "charge": 2, "stable_for_fermi_levels_eV": null, "net_spin_μB": 2, "structure": "One Al lies on a 4-fold site of Si, with 4 O at 1.70 to 1.79 Å and 1 Li at 2.59 Å. One Li lies between the sites, with 4 O at 1.97 to 2.00 Å, 1 Si at 2.58 Å and 1 Al at 2.59 Å. Those two atoms are 2.59 Å apart. Its largest moments, in μB, are 0.68 on O and 0.67 on O.", "energy_eV": {"HSE06": -108.229}, "of_which_Kumagai_Oba_correction_eV": 1.364}, {"method": "HSE06", "charge": 1, "stable_for_fermi_levels_eV": [0.0, 0.28], "net_spin_μB": 1, "structure": "One Li lies between the sites, with 4 O at 1.93 to 2.00 Å, 1 Al at 2.58 Å and 1 Si at 2.59 Å. One Al lies on a 4-fold site of Si, with 4 O at 1.67 to 1.82 Å and 1 Li at 2.58 Å. Those two atoms are 2.58 Å apart. Its largest moments, in μB, are 0.77 on O.", "energy_eV": {"HSE06": -108.876}, "of_which_Kumagai_Oba_correction_eV": 0.37, "nearest_atoms": ["Li 1.29 0.09 0.04", "Al -1.29 -0.09 -0.04", "O -2.31 -1.21 -0.74", "O -0.14 -0.64 1.12", "O -0.18 0.78 -1.06", "O -2.27 1.26 0.70", "O 2.84 1.13 0.63", "O 2.80 -1.00 -0.68"], "next_state_found": {"method": "HSE06", "higher_by_eV": {"HSE06": 0.1}, "net_spin_μB": 1, "structure": "One Li lies between the sites, with 4 O at 1.91 to 2.00 Å and 2 Si at 2.58 Å. One Al lies on a 4-fold site of Si, with 4 O at 1.69 to 1.84 Å. Those two atoms are 3.00 Å apart. Its largest moments, in μB, are 0.76 on O."}}, {"method": "HSE06", "charge": 0, "stable_for_fermi_levels_eV": [0.28, 7.68], "net_spin_μB": 0, "structure": "One Li lies between the sites, with 4 O at 1.90 to 2.00 Å, 1 Al at 2.59 Å and 1 Si at 2.61 Å. One Al lies on a 4-fold site of Si, with 4 O at 1.70 to 1.77 Å and 1 Li at 2.59 Å. Those two atoms are 2.59 Å apart.", "energy_eV": {"HSE06": -108.599}, "of_which_Kumagai_Oba_correction_eV": 0, "nearest_atoms": ["Li 1.29 0.00 0.00", "Al -1.29 0.00 0.00", "O -2.22 1.25 0.68", "O -2.24 -1.24 -0.69", "O -0.09 0.65 -1.12", "O -0.09 -0.65 1.12", "O 2.85 -1.06 -0.66", "O 2.85 1.07 0.66"], "next_state_found": {"method": "HSE06", "higher_by_eV": {"HSE06": 0.09}, "net_spin_μB": 0, "structure": "One Li lies between the sites, with 4 O at 1.87 to 1.98 Å, 1 Al at 2.50 Å and 1 Si at 2.59 Å. One Al lies on a 4-fold site of Si, with 4 O at 1.70 to 1.76 Å and 1 Li at 2.50 Å. Those two atoms are 2.50 Å apart."}}, {"method": "HSE06", "charge": -1, "stable_for_fermi_levels_eV": null, "net_spin_μB": 1, "structure": "One Al lies on a 4-fold site of Si, with 4 O at 1.70 to 1.76 Å and 1 Li at 2.56 Å. One Li lies between the sites, with 4 O at 1.83 to 1.96 Å, 1 Al at 2.56 Å and 1 Si at 2.62 Å. Those two atoms are 2.56 Å apart. Its largest moments, in μB, are 0.31 on Si and 0.18 on O.", "energy_eV": {"HSE06": -100.308}, "of_which_Kumagai_Oba_correction_eV": 0.282}, {"method": "HSE06", "charge": -2, "stable_for_fermi_levels_eV": [7.68, 7.78], "net_spin_μB": 0, "structure": "One Al lies on a 4-fold site of Si, with 4 O at 1.70 to 1.76 Å and 1 Li at 2.57 Å. One Li lies between the sites, with 4 O at 1.76 to 1.95 Å and 1 Al at 2.57 Å. Those two atoms are 2.57 Å apart. Of the host's other atoms, these have drawn together: Si–Si from 3.06 to 2.28 Å.", "energy_eV": {"HSE06": -93.24}, "of_which_Kumagai_Oba_correction_eV": 1.286, "nearest_atoms": ["Al -1.28 -0.09 -0.12", "Li 1.28 0.09 0.12", "O -2.19 -1.31 -0.86", "O -2.26 1.14 0.55", "O -0.18 -0.72 1.10", "O -0.08 0.63 -1.18", "O 2.30 -1.26 -0.37", "O 2.95 1.00 0.31"], "next_state_found": {"method": "HSE06", "higher_by_eV": {"HSE06": 0.19}, "net_spin_μB": 0, "structure": "One O lies between the sites, with 2 Si at 1.77 to 1.79 Å and 1 Li at 2.06 Å. One Li lies between the sites, with 5 O at 1.88 to 2.12 Å, 1 Si at 2.41 Å and 1 Al at 2.63 Å. One Al lies on a 4-fold site of Si, with 4 O at 1.71 to 1.76 Å and 1 Li at 2.63 Å. A 2-fold site of O is empty, 1.61 Å from the O, 2.72 Å from the Li and 4.15 Å from the Al. Of the host's other atoms, these have drawn together: Si–Si from 3.06 to 2.37 Å."}}], "search": {"charges_tried": [-4, -3, -2, -1, 0, 1, 2], "r2SCAN_relaxations_in_the_small_cell": 516, "r2SCAN_relaxations_in_the_main_cell": 54, "HSE06_relaxations": 24}, "host_crystal": {"lattice": "relaxed in r²SCAN", "primitive_cell_Å": ["4.9208 0.0000 0.0000", "-2.4604 4.2615 0.0000", "0.0000 0.0000 5.4165"], "atoms_Å": ["Si 2.3079 0.0000 3.6110", "Si -1.1539 1.9987 1.8055", "Si 1.3064 2.2628 0.0000", "O -1.0889 3.1153 2.9720", "O 0.3069 1.7608 1.1665", "O 0.7820 3.6469 4.7775", "O 3.2424 0.6146 2.4444", "O 1.3715 1.1462 4.2499", "O 2.7673 2.5007 0.6389"], "static_permittivity_in_r2SCAN_xx_yy_zz": [4.4, 4.4, 4.6], "supercells": {"small": {"atoms": 72, "nearest_image_Å": 10.1}, "main": {"atoms": 144, "nearest_image_Å": 13, "matrix": [[-2, 1, 0], [-2, -3, 0], [2, 1, 2]], "k_point": [0.23, -0.23, -0.25]}, "large": {"atoms": 288, "nearest_image_Å": 16.9}}}, "notes_on_the_results": {"notes_with_values_in_HSE06_unless_they_name_another_method": ["Al_Si–Li_i(-2) has more electrons than such parts usually hold, near the conduction band, so some may be the host's own.", "Li_i(-1) has more of the host's atoms off their sites than at +1, so its further carriers may be held by the rearranged host as much as by the defect."]}, "run_times": ["search of many r²SCAN relaxations, four at a time, in the small cell, 10 runs (72 to 73 atoms): 706 to 1,914 s each on 16 vCPUs (AMD EPYC).", "r²SCAN relaxation, in the main cell, 55 runs: 29 to 353 s each on 8 vCPUs (AMD EPYC, Intel Xeon).", "HSE06 band edges, in the primitive cell (9 atoms): 14 s on 32 vCPUs (AMD EPYC).", "r²SCAN band edges, in the primitive cell, 2 runs (9 atoms): 5 to 16 s each on 32 vCPUs (AMD EPYC).", "HSE06 relaxation, in the main cell, 25 runs: 5 to 20 s each on one H100.", "r²SCAN relaxation, in the large cell: 27 s on 32 vCPUs (AMD EPYC).", "r²SCAN relaxation, in the large cell, 3 runs: 5 to 9 s each on one H100.", "PBE0 relaxation, in the main cell, 4 runs: 5 to 10 s each on one H100.", "PBE0 band edges, in the primitive cell (9 atoms): 12 s on 32 vCPUs (AMD EPYC)."]}